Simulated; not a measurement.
{"material": "amorphous Ge₁₅Sb₁₁Te₄₆Se₂₈", "family": "selector and phase-change alloys", "design": {"base": "Te", "second": "Sb", "second_percent": 11, "third": "Se", "third_percent": 28, "fourth": "Ge", "fourth_percent": 15}, "nominal_atomic_percent": {"Ge": 15.0, "Sb": 11.0, "Se": 28.0, "Te": 46.0}, "method": "One cell of this glass, which learned potentials quenched from the melt and DFT then relaxed. One cell's values scatter about the glass's. The melts were cooled under a load, which was chosen to bring six trial glasses near their measured densities. So fast a quench leaves more disorder than a real glass has, and the composition may really crystallise or unmix. VASP then calculated the cells in r²SCAN+rVV10 at one k-point, without spin. A cell counts as relaxed if no force is over 0.15 eV/Å. A learned potential proposes how the ions follow a strain or a field, and directions in which it slides are pinned. That can leave one cell's modulus a fifth too high. The moduli are Voigt's averages, an upper bound. Neighbours are counted within 0.4 Å of the sum of their covalent radii but not across four-membered rings, and their means are over the atoms. The mean bond length averages each kind of bond's median. The formation energy is from the elements' crystals and molecules, whose runs had their own cutoff and k-meshes, with no correction. The electrons' responses are plain r²SCAN's. The spectrum is of independent electrons on a finer mesh, with the empty bands raised by HSE06's shift. Tauc's line is fitted where α is 100,000 to 400,000 per cm. The index is at 1550 nm, from that spectrum alone. The index leaves out the defects' absorption, below the Tauc gap or under 0.25 eV in r²SCAN. A nearly gapless cell's index can be a fifth from the others'.", "check_against_measurements": {"summary": "Against measurements on chalcogenide films and glasses, this method's mean error, and its root-mean-square error in a change, were: density 3% low and 4% (32 cases, and 1 with no value); Young's modulus 14% low and 20% (32 cases); index 7% high and 11% (18 cases); dielectric constant κ 4% high and 24% (8 cases, and 2 with no value); Tauc gap 22% low and 29% (27 cases). Over amorphous materials of all sorts, they were 1% high and 2% for 50 bond lengths, and 1% high and 13% for 53 coordination numbers. Between like materials the Tauc gap did no better than predicting no change. There were too few cases to judge dielectric constant κ. No formation energy or thermal conductivity was compared.", "properties": {"density": {"bar": "met", "least_change_taken_as_resolved": "10%"}, "Young's modulus": {"bar": "missed, with an error in a change of 20%, against a bar of 13% and 44% for predicting no change", "least_change_taken_as_resolved": "22%"}, "refractive index": {"bar": "missed, with an error in a change of 11%, against a bar of 3.5% and 22% for predicting no change", "least_change_taken_as_resolved": "13%"}, "mean bond length": {"bar": "missed, with an error in a change of 2.7% among films, against a bar of 2% and 22% for predicting no change", "least_change_taken_as_resolved": "4%"}, "mean coordination number": {"bar": "missed, with an error in a change of 13% (15% among films), against a bar of 10% and 69% for predicting no change", "least_change_taken_as_resolved": "17%"}}, "failed": {"Tauc gap, between like materials": "an error in a change of 29%, against a bar of 9% and 24% for predicting no change"}}, "atoms_in_the_cell": {"Ge": 15, "Sb": 10, "Se": 27, "Te": 45}, "density_g_per_cm3": 5.265, "youngs_modulus_gpa": 21.629, "mean_coordination": 2.454, "mean_bond_length_angstrom": 2.639, "formation_energy_ev_per_atom": -0.052, "static_dielectric_constant": 23.768, "refractive_index": 3.842, "tauc_gap_ev": 0.787, "bulk_modulus_gpa": 16.739, "shear_modulus_gpa": 8.418, "electronic_dielectric_constant": 13.121, "hse06_gap_between_levels_at_gamma_ev": 0.864, "failures": [], "structure_from_the_learned_potential": {"cubic_cell_side_angstrom": 14.717, "positions_angstrom": {"Ge": [[3.996, 11.056, 3.363], [7.793, 5.57, 7.781], [0.83, 3.62, 13.386], [0.107, 2.322, 5.161], [5.572, 14.42, 12.593], [5.577, 13.437, 5.396], [12.017, 11.705, 7.736], [9.244, 9.394, 2.145], [4.129, 2.005, 5.939], [9.714, 12.864, 2.036], [6.488, 11.463, 10.823], [9.127, 11.698, 8.742], [1.562, 1.776, 1.557], [13.236, 0.722, 7.869], [10.64, 3.329, 7.068]], "Sb": [[8.13, 8.254, 5.844], [14.365, 10.906, 3.617], [4.744, 3.895, 2.816], [10.033, 1.863, 0.163], [3.887, 7.674, 6.917], [6.005, 11.1, 14.63], [12.087, 0.903, 3.451], [2.589, 11.409, 12.596], [6.007, 7.001, 1.328], [13.119, 6.314, 13.873]], "Se": [[5.464, 9.551, 4.483], [13.008, 0.771, 10.194], [5.091, 13.178, 3.081], [12.961, 9.757, 8.69], [11.05, 12.807, 9.588], [5.241, 9.956, 12.409], [7.45, 12.964, 12.561], [0.944, 1.319, 14.015], [9.237, 7.451, 3.544], [11.178, 1.028, 6.701], [9.647, 7.031, 7.559], [13.285, 3.977, 12.758], [0.147, 3.58, 2.208], [9.98, 11.071, 6.597], [3.886, 2.2, 1.064], [10.863, 4.349, 4.945], [2.419, 2.996, 4.647], [12.27, 0.826, 0.86], [5.982, 2.309, 4.473], [0.52, 1.938, 7.538], [8.299, 3.239, 7.662], [8.522, 10.102, 10.387], [6.538, 6.113, 5.815], [3.711, 14.449, 6.507], [11.323, 13.169, 3.768], [12.028, 4.006, 8.831], [8.197, 11.302, 3.071]], "Te": [[13.283, 6.1, 7.836], [3.681, 9.764, 1.134], [10.646, 5.857, 0.439], [3.238, 12.433, 9.977], [9.613, 2.337, 3.576], [5.069, 5.854, 13.689], [7.292, 4.466, 1.594], [5.897, 11.117, 6.602], [7.831, 14.553, 6.031], [0.017, 9.617, 14.314], [10.481, 11.941, 14.466], [8.188, 0.25, 1.7], [6.491, 2.025, 13.384], [5.696, 8.503, 8.934], [2.58, 5.226, 7.75], [1.168, 14.521, 3.185], [0.415, 12.403, 1.356], [4.619, 3.386, 8.128], [9.457, 4.766, 12.922], [7.904, 8.671, 14.693], [1.415, 5.327, 0.638], [14.508, 8.827, 6.836], [12.318, 7.455, 11.375], [11.687, 9.818, 1.36], [0.534, 13.896, 10.137], [13.827, 13.169, 6.609], [4.406, 0.233, 10.337], [13.27, 10.391, 12.089], [2.054, 11.207, 5.067], [6.431, 6.037, 10.004], [2.581, 3.568, 11.499], [1.568, 6.689, 4.834], [2.706, 7.323, 13.383], [10.557, 0.153, 12.706], [12.303, 7.561, 3.235], [7.19, 2.553, 10.781], [2.006, 9.069, 8.551], [13.938, 5.161, 5.256], [3.805, 13.393, 14.25], [9.884, 1.626, 10.486], [0.272, 8.257, 2.605], [14.68, 12.937, 12.611], [7.082, 13.362, 8.508], [9.558, 6.89, 11.185], [2.264, 6.199, 10.722]]}}, "structure_relaxed_by_dft": {"cubic_cell_side_angstrom": 14.753, "positions_angstrom": {"Ge": [[3.953, 11.04, 3.358], [7.836, 5.633, 7.818], [0.869, 3.436, 13.448], [0.128, 2.311, 5.242], [5.475, 14.402, 12.671], [5.594, 13.419, 5.351], [11.945, 11.853, 7.858], [9.321, 9.418, 2.126], [4.176, 1.996, 5.889], [9.716, 12.915, 2.062], [6.362, 11.408, 10.802], [9.058, 11.824, 8.826], [1.58, 1.774, 1.677], [13.347, 0.694, 7.991], [10.819, 3.375, 7.104]], "Sb": [[8.154, 8.341, 5.795], [14.291, 11.033, 3.586], [4.82, 4.009, 2.856], [10.105, 1.873, 0.175], [3.731, 7.63, 7.043], [5.913, 11.08, 14.581], [12.235, 0.889, 3.384], [2.356, 11.357, 12.464], [6.114, 7.072, 1.417], [13.479, 6.233, 13.711]], "Se": [[5.424, 9.602, 4.568], [13.095, 0.895, 10.34], [5.109, 13.128, 3.035], [12.55, 9.62, 8.511], [10.996, 12.893, 9.75], [5.208, 9.83, 12.413], [7.311, 12.887, 12.646], [1.037, 1.163, 14.168], [9.229, 7.476, 3.525], [11.318, 1.048, 6.768], [9.656, 7.13, 7.569], [13.431, 3.83, 12.648], [14.741, 3.464, 2.245], [9.936, 11.345, 6.637], [3.83, 2.363, 1.102], [11.079, 4.394, 4.985], [2.442, 3.001, 4.649], [12.289, 0.718, 0.786], [6.033, 2.301, 4.425], [0.638, 1.85, 7.578], [8.449, 3.324, 7.677], [8.485, 10.121, 10.346], [6.528, 6.232, 5.895], [3.74, 14.477, 6.459], [11.33, 13.24, 3.788], [12.328, 4.025, 8.786], [8.243, 11.302, 3.094]], "Te": [[13.39, 6.221, 7.828], [3.615, 9.699, 1.161], [11.003, 6.014, 0.381], [3.216, 12.45, 9.936], [9.84, 2.447, 3.625], [4.975, 5.782, 13.967], [7.313, 4.449, 1.548], [5.801, 11.149, 6.674], [7.826, 14.576, 5.978], [14.684, 9.506, 14.037], [10.478, 11.997, 14.522], [8.244, 0.31, 1.796], [6.366, 2.014, 13.44], [5.61, 8.52, 9.034], [2.544, 5.117, 7.88], [1.426, 14.553, 3.37], [0.269, 12.764, 1.501], [4.678, 3.395, 8.074], [9.793, 4.727, 12.993], [7.966, 8.697, 14.705], [1.221, 5.237, 0.691], [14.521, 9.083, 6.969], [12.556, 7.065, 11.012], [11.779, 9.905, 1.285], [0.655, 14.571, 10.619], [13.991, 13.111, 6.941], [4.403, 0.18, 10.374], [13.379, 9.84, 11.578], [1.985, 11.25, 5.05], [6.459, 6.092, 10.062], [2.748, 3.603, 11.672], [1.62, 6.891, 4.721], [2.618, 7.305, 13.548], [10.25, 0.25, 12.625], [12.507, 7.521, 3.093], [6.968, 2.631, 10.849], [1.968, 9.122, 8.741], [14.173, 5.29, 5.205], [3.653, 13.232, 14.215], [9.708, 1.977, 10.596], [0.26, 8.417, 2.441], [14.525, 12.67, 12.446], [7.08, 13.563, 8.527], [9.723, 6.7, 11.08], [2.248, 6.213, 10.887]]}}, "run_times": ["melt and quench on a learned NEP in LAMMPS, and an anneal on PET-MAD-S 1.6, 6 runs (97 to 103 atoms): 808 to 1,004 s each on 4 vCPUs (AMD EPYC).", "r²SCAN+rVV10 relaxation in VASP, 6 runs (97 to 103 atoms): 776 to 1,820 s each on 16 vCPUs (AMD EPYC, Intel Xeon).", "r²SCAN response to a field in VASP, 4 runs (97 to 103 atoms): 3,823 to 5,895 s each on 16 vCPUs (AMD EPYC, Intel Xeon).", "r²SCAN+rVV10 force constants in VASP, 3 runs (97 to 103 atoms): 536 to 856 s each on 16 vCPUs (AMD EPYC, Intel Xeon).", "r²SCAN+rVV10 elastic constants in VASP, 6 runs (97 to 103 atoms): 846 to 1,676 s each on 16 vCPUs (AMD EPYC).", "HSE06 levels in VASP, 4 runs (97 to 103 atoms): 220 to 304 s each on 16 vCPUs (AMD EPYC, Intel Xeon).", "r²SCAN optical spectrum in VASP, 4 runs (97 to 103 atoms): 600 to 1,030 s each on 16 vCPUs (AMD EPYC, Intel Xeon)."]}